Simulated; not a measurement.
{"formula": "K3NpTi2Te6", "space_group": "C2/m", "property": "magnetic ground state among collinear orders", "method": {"name": "r²SCAN+rVV10", "program": "dft", "known_error": "On compounds of Ce, Yb and the actinides in our tests, it told rightly whether a magnet has a net moment or is an antiferromagnet in 29 of 41, and gave moments to 30 of 43 that have no magnetic order."}, "notes": ["The moments are spins alone, and a site's is that within a sphere whose radius is about 0.4 of its atom's shortest bond.", "A label such as Te1 counts that element's sites, in the structure's order.", "The values with spin–orbit coupling rest on a further run, with no atom moved and the spins started along c. All the others leave it out. A small change in an actinide's spin doesn't show that the coupling matters little.", "A partly filled 5f shell has several states in r²SCAN, and a calculation can end in one that is up to 0.1 eV per atom above the lowest, with another gap and another ranking of the magnetic orders.", "The moments on neptunium are the spins alone, without the orbital moment, which opposes the spin and is usually as large or larger. The real moments on neptunium, and their order, may be quite different, or they may vanish."], "caution": "Some of these results are doubtful; see the notes after them.", "values": {"magnetic_order": "ferromagnetic", "kind_of_order_is_decided_in_this_method": false, "net_moment_μB_per_formula_unit": 6.0, "magnetisation_T": 0.18, "site_moments_μB": {"Np": 3.79, "Ti": 0.99, "Te1": -0.05, "Te2": -0.05}, "with_spin_orbit": {"sizes_of_spin_moments_μB": {"Np": 3.62, "Ti": 1.02}, "net_spin_moment_μB_per_formula_unit": 5.89}, "without_it_on_the_same_k_points": {"sizes_of_spin_moments_μB": {"Np": 3.79, "Ti": 0.99}, "net_spin_moment_μB_per_formula_unit": 6.0}, "list_of_orders_from_another_structure_or_filling": [{"order": "spins opposed in none of the Ti–Ti pairs at 4.22 Å, none of the Np–Ti pairs at 4.26 Å and all of the Ti–Ti pairs at 8.40 Å", "energy_meV_per_magnetic_atom": -41}, {"order": "spins opposed in half of the Ti–Ti pairs at 4.22 Å, none of the Np–Ti pairs at 4.26 Å and half of the Ti–Ti pairs at 8.40 Å", "energy_meV_per_magnetic_atom": -33}, {"order": "parallel spins", "energy_meV_per_magnetic_atom": 0}, {"order": "spins opposed in all of the Ti–Ti pairs at 4.22 Å, none of the Np–Ti pairs at 4.26 Å and none of the Ti–Ti pairs at 8.40 Å", "energy_meV_per_magnetic_atom": 6.7}, {"order": "Np opposed to Ti (spins opposed in none of the Ti–Ti pairs at 4.22 Å, all of the Np–Ti pairs at 4.26 Å and none of the Ti–Ti pairs at 8.40 Å)", "energy_meV_per_magnetic_atom": 85}]}, "structure": {"cell": {"a": 7.465, "b": 12.879, "c": 8.461, "beta": 107.35}, "sites": [["K", "2a", 0, 0, 0], ["K", "4g", 0, 0.3413, 0], ["Np", "2d", 0, 0.5, 0.5], ["Ti", "4h", 0, 0.1678, 0.5], ["Te", "4i", 0.209, 0, 0.699], ["Te", "8j", 0.2444, 0.3204, 0.7012]], "relaxed_in": "r²SCAN+rVV10", "starting_structure": "a calculated one from the Alexandria database"}, "ground_state": {"method": "r²SCAN+rVV10", "program": "dft", "energy_above_hull_meV_per_atom": 24}, "notes_on_the_results": {"notes": ["Opposed spins lay about as low or lower in the rougher runs, and that order may not have been relaxed in the structure by which parallel spins then gained, so the kind of order isn't decided.", "By their coarse meshes of k-points, the list's energies can be several meV off.", "This is the lowest state found from 12 collinear starts. The list's distances and energies, per Np or Ti atom, are from rougher runs with fewer k-points, on the structure to which parallel spins first relaxed. With the two compared states relaxed and with the full k-points, the best other state (spins opposed in half of the Ti–Ti pairs at 4.22 Å, none of Np–Ti at 4.26 Å and half of Ti–Ti at 8.40 Å) lies 17.0 meV per Np or Ti atom higher. The list leaves out further states, from +7.0 up.", "Parallel spins gain 66 meV per Np or Ti atom by a distortion that changes the crystal's symmetry, to which an opposed order led. Much of that gain may come from another filling of the f orbitals, and not from the atoms' moves.", "A distortion to a lower symmetry strains the crystal by up to 0.4% and shifts atoms by up to 0.03 Å, which is averaged out in the structure that is given. Before that averaging, Ti has 6 Te at 2.85 to 2.93 Å.", "Another order, which lay 6.7 meV per Np or Ti atom above parallel spins in the rougher runs, has no final run on this state's structure. So their lead may be smaller.", "The list is from before parallel spins gained 66 meV per Np or Ti atom, so its differences hold much of that gain, and aren't couplings of the spins.", "Calculated moments can open a gap as narrow as this crystal's in one that is really a metal, as r²SCAN's do in TaSe₂, though a real gap may also be wider."]}}